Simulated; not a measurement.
{"formula": "C26H18N4", "space_group": "P-1", "property": "Bader charges", "method": {"name": "r²SCAN+rVV10, with Bader's analysis of the density", "program": "our DFT code", "known_error": "In our tests on over 100 crystals, our DFT code's and VASP's mean charges of an element differed by 0.01 e in the median, and by about 0.3 e at most, in perchlorates, where our DFT code's match a calculation with all the electrons."}, "notes": ["Sites are numbered by element in the order of the structure's list, and are given only where an element's atoms differ by 0.05 e or more.", "A Bader charge is not an oxidation state: in a salt it's usually smaller, and in an alloy it also counts how the atoms share the space.", "Our own script averages the atoms' charges, and gives any maximum of the density on a bond between two like atoms of a non-metal or metalloid to those atoms."], "caution": "The crystal's structure or ground state is in some doubt; see the notes after the results.", "values": {"mean_charges_e": {"C": 0.16, "H": 0.07, "N": -1.31}, "charges_of_unlike_sites_e": {"C1": -0.01, "C2": 0.01, "C3": 0.64, "C4": 1.66, "C5": -0.02, "C6": -0.05, "C7": -0.04, "C8": -0.04, "C9": -0.02, "C10": -0.03, "C11": -0.03, "C12": -0.03, "C13": -0.01, "H1": 0.13, "H2": 0.05, "H3": 0.06, "H4": 0.05, "H5": 0.07, "H6": 0.07, "H7": 0.05, "H8": 0.06, "H9": 0.05, "N1": -1.35, "N2": -1.27}, "mean_basin_volumes_Å3": {"C": 9.8, "H": 6.4, "N": 19.3}}, "structure": {"cell": {"a": 7.038, "b": 7.925, "c": 8.619, "alpha": 74.32, "beta": 86.18, "gamma": 91.18}, "sites": [["C", "2i", -0.0035, 0.4507, 0.1704], ["C", "2i", 0.0527, 0.3294, 0.0946], ["C", "2i", 0.0571, 0.3778, 0.9183], ["C", "2i", 0.1149, 0.2834, 0.6908], ["C", "2i", 0.1092, 0.1513, 0.1831], ["C", "2i", 0.3611, 0.8746, 0.8813], ["C", "2i", 0.38, 0.8852, 0.7173], ["C", "2i", 0.3864, 0.7049, 0.166], ["C", "2i", 0.4077, 0.7221, 0.9963], ["C", "2i", 0.43, 0.5545, 0.2754], ["C", "2i", 0.4476, 0.7455, 0.6643], ["C", "2i", 0.4759, 0.5779, 0.9429], ["C", "2i", 0.4974, 0.5907, 0.7747], ["H", "2i", 0.0066, 0.5792, 0.6989], ["H", "2i", 0.0278, 0.0508, 0.1477], ["H", "2i", 0.0876, 0.132, 0.3131], ["H", "2i", 0.2594, 0.1341, 0.152], ["H", "2i", 0.308, 0.9844, 0.9216], ["H", "2i", 0.3394, 1.003, 0.6303], ["H", "2i", 0.3311, 0.8142, 0.2062], ["H", "2i", 0.4058, 0.5407, 0.4037], ["H", "2i", 0.4644, 0.7553, 0.5361], ["N", "2i", 0.1107, 0.2569, 0.8478], ["N", "2i", 0.1231, 0.2854, 0.5545]], "relaxed_in": "r²SCAN+rVV10", "starting_structure": "a measured one from the Crystallography Open Database"}, "ground_state": {"method": "r²SCAN+rVV10", "program": "our DFT code", "energy_above_hull_meV_per_atom": 216, "magnetic_order": "none"}, "notes_on_the_results": {"notes": ["The basins leave out 3% of the cell, where the density is under 0.001 electrons per bohr³.", "The remaining notes are on the crystal's structure and ground state.", "Its volume ends 7% smaller than in the measured structure from which it began. The calculation leaves out thermal and zero-point expansion.", "In our tests on crystals of molecules, so narrow a gap in r²SCAN+rVV10 was typically 25 to 40% narrower than HSE06's, which may itself be too narrow."]}, "run_times": {"this_property": ["Our DFT code, r²SCAN+rVV10 single point with Bader charges (48 atoms, 96 k-points): 35 s on 16 vCPUs (Intel Xeon)."]}}